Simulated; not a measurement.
{"formula": "KB3H8", "space_group": "Cmcm", "property": "dielectric response", "method": {"name": "r²SCAN perturbation theory, at 0 K", "program": "dft", "known_error": "In our tests against measurements, in r²SCAN, electronic permittivities of main-group and closed-shell compounds were typically 4% too high (65 crystals)."}, "notes": ["Harmonic stretches of bonds to H lie several per cent above the real ones.", "The indices and the reflectance, at normal incidence, hold well below the gap and above the vibrations, and the polarisability is by Clausius and Mossotti's relation. A single permittivity is a mean over directions, and the single index and the reflectance follow from the mean electronic permittivity. The principal indices are listed lowest first, and the birefringence is their spread.", "Tensors have x along a and y in the plane of a and b, and a Born tensor is that of the atom at its site's listed position, with a row for each direction of the field. An element's sites are numbered in the structure's order.", "The listed frequencies are harmonic, at Γ and transverse, with each degenerate set given once, and a negative one is imaginary. Stability away from Γ wasn't calculated.", "The remaining notes are on the crystal's structure and ground state.", "The gap in r²SCAN is typically 20 to 30% too narrow, by our tests."], "caution": "Some of these results are doubtful; see the notes after them.", "structure": {"cell": {"a": 7.243, "b": 7.974, "c": 8.046}, "sites": [["K", "4c", 0, 0.1657, 0.25], ["B", "4c", 0, 0.5912, 0.25], ["B", "8f", 0, 0.2172, 0.6383], ["H", "8f", 0, 0.3612, 0.5738], ["H", "8g", 0.1397, 0.5097, 0.25], ["H", "16h", 0.1408, 0.1552, 0.5872]], "relaxed_in": "r²SCAN", "starting_structure": "a measured one from the Crystallography Open Database"}, "values": {"static_permittivity": null, "electronic_permittivity": 2.53, "ionic_permittivity": null, "refractive_index": 1.59, "principal_refractive_indices": [1.543, 1.602, 1.625], "birefringence": 0.082, "reflectance_below_the_gap": 0.052, "electronic_polarisability_Å3_per_formula_unit": 9.37, "static_permittivity_tensor": null, "electronic_permittivity_tensor": [[2.38, 0, 0], [0, 2.57, 0], [0, 0, 2.64]], "born_charges_e": [{"site": "K", "mean": 1.23, "tensor": [[1.19, 0, 0], [0, 1.24, 0], [0, 0, 1.25]]}, {"site": "B1", "mean": 0.66, "tensor": [[0.26, 0, 0], [0, 0.66, 0], [0, 0, 1.08]]}, {"site": "B2", "mean": 0.04, "tensor": [[0.25, 0, 0], [0, 0.09, 0.21], [0, 0.24, -0.22]]}, {"site": "H1", "mean": -0.17, "tensor": [[0.08, 0, 0], [0, -0.26, 0.12], [0, -0.13, -0.34]]}, {"site": "H2", "mean": -0.28, "tensor": [[-0.34, 0.11, 0], [0.19, -0.31, 0], [0, 0, -0.18]]}, {"site": "H3", "mean": -0.27, "tensor": [[-0.35, 0.07, 0.07], [0.12, -0.24, -0.14], [0.13, -0.15, -0.21]]}], "infrared_active_frequencies_cm-1": [-26, 125, 130, 142, 167, 433, 595, 603, 740, 752, 832, 853, 916, 1017, 1039, 1196, 1205, 1231, 1270, 1413, 2219, 2241, 2463, 2466, 2513, 2523, 2560], "permittivity_that_each_adds": null, "other_optical_frequencies_cm-1": [-23, 74, 86, 95, 134, 142, 146, 172, 186, 198, 213, 244, 436, 593, 627, 747, 750, 821, 828, 840, 855, 914, 981, 984, 1029, 1039, 1124, 1128, 1206, 1207, 1233, 1276, 1414, 2220, 2243, 2477, 2479, 2511, 2520, 2527, 2530, 2559], "highest_polar_longitudinal_frequency_cm-1": 2571}, "ground_state": {"method": "r²SCAN", "program": "dft", "energy_above_hull_meV_per_atom": 56, "magnetic_order": "none"}, "notes_on_the_results": {"notes": ["The static permittivity is too unsure to count as a result. A polar vibration, at 26i cm⁻¹, is too near zero to tell whether the crystal would distort, since for such a vibration a real frequency under 57 cm⁻¹ can't be told from an imaginary one. From the electrons and the real vibrations alone, the static permittivity would be 2.58 along a, 4.79 along b and 4.83 along c, with a mean of 4.06. That leaves out a polar vibration that came out imaginary or at zero, so a real crystal's value may be far higher for a field along that vibration's dipole.", "The lowest optical vibration's kinetic energy is 43% K, 43% B and 14% H, and the highest one's 89% H and 11% B.", "By site, the lowest vibration's kinetic energy is 43% K, 42% B2 and 13% H3.", "The structure's symmetry forbids piezoelectricity.", "The remaining notes are on the crystal's structure and ground state.", "Its volume ends 6% smaller than in the measured structure from which it began, which is beyond the usual error."]}, "run_times": {"this_property": ["r²SCAN DFPT Γ-point phonons, permittivity and Born charges with their ground state (24 atoms, 48 k-points, further k-points of its own for the field's response): 28 s on 16 vCPUs (Intel Xeon)."]}}